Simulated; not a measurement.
{"formula": "RbAu4In6", "space_group": "P-6m2", "property": "electric field gradients and quadrupole couplings", "method": {"name": "r²SCAN", "program": "dft", "known_error": "In our tests on 74 crystals, 83 quadrupole couplings of various elements lay typically 10% from the measured ones, and within 25% four times in five, though small ones can be far off."}, "notes": ["Spin–orbit coupling is left out, which can move the gradients at and beside Au and In. In our tests it moved some heavy elements' by next to nothing, and Bi's in Bi₂Se₃ by over half."], "caution": "Some of these results are doubtful; see the notes after them.", "values": {"sites": null}, "structure": {"cell": {"a": 8.13, "c": 4.536}, "sites": [["Rb", "1a", 0, 0, 0], ["Au", "1c", "1/3", "2/3", 0], ["Au", "3k", 0.7944, 0.2056, 0.5], ["In", "3j", 0.535, 0.465, 0], ["In", "3k", 0.1974, 0.8026, 0.5]], "relaxed_in": "r²SCAN", "starting_structure": "a measured one from the Crystallography Open Database"}, "ground_state": {"method": "r²SCAN", "program": "dft", "energy_above_hull_meV_per_atom": 4, "magnetic_order": "none"}, "notes_on_the_results": {"notes": ["The gradients are for atoms at rest. Vzz is the tensor's principal value of largest size, in 10²¹ V/m², and η its asymmetry. C_Q is the size of eQVzz/h, for ¹⁹⁷Au, which has spin 3/2 and Q = +547 mb (Stone, IAEA, INDC(NDS)-0833, 2021). A site's number counts its element's sites in the structure's order. None is given as a value, since a gradient at Au didn't settle.", "At Au1, Vzz = −2.70 along c and η = 0, so ¹⁹⁷Au has C_Q = 35.7 MHz and its NQR line at 17.9 MHz. A coarser mesh of k-points changes it by 15%.", "The gradient at Au2 didn't settle, since its Vzz of about +3.71 changes by 1.18 on a coarser mesh of k-points.", "By Löwdin's projections, Au1's d orbitals hold 9.59 electrons, and dxy + dx²−y² − (dxz + dyz)/2 − dz² is +0.01, with z along the axis of Vzz. These counts move charge from anions to cations, so they compare only between sites with like neighbours, and to about 0.03 electron. A positive imbalance makes Vzz more positive, but uneven p orbitals, which aren't counted, often outweigh it.", "Vzz at other sites: Rb −1.97, In1 +3.71, In2 +4.06.", "At another element's site that isn't called unsure, a coarser mesh of k-points may change the gradient by up to a quarter, or by 0.04 × 10²¹ V/m² where it is small."]}, "run_times": {"this_property": ["r²SCAN single point with electric field gradients (11 atoms, 896 k-points, 800 eV cutoff): 58 s on 16 vCPUs (AMD EPYC).", "r²SCAN single point with electric field gradients (11 atoms, 396 k-points, 800 eV cutoff): 97 s on 4 vCPUs (AMD EPYC).", "r²SCAN single point (11 atoms, 396 k-points): 46 s on 4 vCPUs (AMD EPYC).", "Together these used 25 vCPU-minutes."]}}